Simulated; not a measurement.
{"formula": "YPaGe2O8", "space_group": "I-4m2", "property": "refractive index and optical absorption", "method": {"name": "r²SCAN by independent particles, moved to HSE06's gap, without excitons, local fields, phonons or spin–orbit coupling", "program": "our DFT code", "known_error": "In our tests on 54 crystals with direct gaps over 1.2 eV, it missed the refractive index measured below the gap by 3% on average, while Abbe numbers were about a quarter too high, and absorption near the edge was often only half the measured."}, "notes": ["If p, d or f levels of Pa form a band edge, spin–orbit coupling mixes them, which can brighten a weak or forbidden transition, though not one that parity forbids. r²SCAN misplaces the f levels of Pa, so the transitions from or to them are unreliable.", "The onsets share the error of HSE06's gap. In our three tests on gaps that end in an empty f level, HSE06 without spin–orbit coupling lay 0 to 1.1 eV above the measured optical gap.", "Coordinates of k are in the reciprocal axes of the conventional cell.", "The remaining notes are on the crystal's structure and ground state.", "Few compounds of Pa have been made, so a missing competing phase is likelier than usual.", "Where empty 5f levels set the gap, that in r²SCAN can be far narrower than a hybrid functional's, and we haven't tested it against measurement.", "With spin–orbit coupling a gap in r²SCAN is usually too narrow, so it needn't be nearer the real one than the gap without."], "caution": "Some of these results are doubtful; see the notes after them.", "structure": {"cell": {"a": 7.022, "c": 6.416}, "sites": [["Y", "2a", 0, 0, 0], ["Pa", "2c", 0, 0.5, 0.25], ["Ge", "2b", 0, 0, 0.5], ["Ge", "2d", 0, 0.5, 0.75], ["O", "8i", 0.1881, 0, 0.6792], ["O", "8i", 0.3183, 0, 0.0632]], "relaxed_in": "r²SCAN", "starting_structure": "a calculated one from the Alexandria database"}, "values": {"refractive_index_at_long_wavelengths": 1.92, "electronic_permittivity": 3.69, "refractive_index_at_589_nm": 1.96, "refractive_index_at_589_nm_by_polarisation": {"across c": 1.93, "along c": 2.02}, "birefringence_at_long_wavelengths": 0.081, "birefringence_at_589_nm": 0.087, "abbe_number": 34, "onset_of_direct_absorption_at_1_per_μm_eV": 5.01, "onset_above_band_gap_eV": 0.0, "onset_of_direct_absorption_at_10_per_μm_eV": 5.1, "direct_absorption_at_589_nm_per_μm": 0, "efficiency_of_an_ideal_solar_cell_0.5_μm_thick_by_direct_absorption_percent": 0.0}, "ground_state": {"method": "r²SCAN", "program": "our DFT code", "energy_above_hull_meV_per_atom": 23, "magnetic_order": "none"}, "repeats": [{"of": "an absorption spectrum", "report": ["Optical spectrum by independent particles, in VASP with r²SCAN, on the structure that r²SCAN relaxed in our DFT code, without excitons, local fields, phonons or spin–orbit coupling. It takes from our DFT code what the highest bands add to ε₁. VASP's own direct gap at our DFT code's k-point is 3.62 eV, against 3.60 in our DFT code. VASP's spectrum is moved to the first run's gaps in HSE06, which weren't repeated here.", "It gives: Kane energy of the transition across the least direct gap, 0.02 eV; photon energy at which absorption reaches 1 per μm, 5.02 eV; height of the onset of absorption above the band gap, 0.01 eV; absorption coefficient at 589 nm, 0.00 per μm; spread of the onset of absorption between polarisations, 0.02 eV; refractive index at 589 nm, 1.96; birefringence at 589 nm, 0.088; electronic permittivity by independent particles, 3.71; Abbe number, 33.9; long-wave birefringence by independent particles, 0.082; limiting solar efficiency of a film 500 nm thick, 0.0%."]}], "notes_on_the_results": {"notes": ["Every transition is moved up by 1.41 eV, which makes the least direct gap 5.01 eV, as in HSE06. That is also its band gap.", "The transition across r²SCAN's least direct gap, at the zone-boundary point k = (0.5, 0, 0.5), is weak: its Kane energy 2|p|²/m is 0.12 eV, as a mean over polarisations (0.19 across c and 0.00 along c). That is summed over the 2 transitions within about 0.03 eV of the lowest. No transition at that point up to 3.0 eV higher has a mean Kane energy of 1 eV. But absorption is strong just above that gap, so the transition across the least direct gap doesn't describe the edge.", "The polarisations' onsets lie close together: their spread, from where one reaches 1 per μm to where all do, is 0.01 eV.", "Up to 12 eV, the mean ε₂, smoothed by 0.1 eV, has peaks of 3.6 at 5.8 eV and 4.5 at 10.5 eV.", "Spin–orbit coupling, which is left out, narrows the least direct gap by 0.27 eV, and may move the onsets by as much."]}, "run_times": {"this_property": ["Our DFT code, HSE06 single point with band energies (12 atoms, 32 k-points, bands at 1 k-point): 12 s on 16 vCPUs (AMD EPYC).", "Our DFT code, r²SCAN single point with independent-particle optics (12 atoms, 5×5×5 k-mesh, 103 bands, k·p interpolation between the k-points): 63 s on 4 vCPUs (Intel Xeon).", "Our DFT code, r²SCAN single point with independent-particle optics (12 atoms, 5×5×5 k-mesh, 1 k-point for the optics, 38 empty bands): 20 s on 4 vCPUs (Intel Xeon).", "Together these used 8.7 vCPU-minutes."]}}